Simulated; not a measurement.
{"fragment": "CHCHC", "formula": "C3H2", "covered_by": "O*, 4 in the cell, or 3.9 a nm²", "face": "Ir(111)", "about": "Part of a network of reactions for the thermal atomic layer deposition of Ir on itself. The slab was cut from the crystal at rev-vdW-DF2's lattice (a = 3.859 Å), and is 11.1 Å thick, with its lowest 67% of atoms held. In rev-vdW-DF2's tests of this slab with Cl, CO and an adatom, a finer k-mesh than the energies' moved an energy of adsorption by up to 0.02 eV (1.0%), a wider cell (where the site was the same) by 0.05 eV (2.3%), and more held layers by 0.06 eV (2.9%), where the percentages are of those energies' mean size.", "method": "Plane-wave PAW DFT in our DFT code. rev-vdW-DF2 made the structures and vibrations, from starts that learned potentials proposed, and r²SCAN+rVV10, optB88-vdW and RPBE are single points on those structures. optB88-vdW is close kin to rev-vdW-DF2, so their agreement shows little. RPBE has no dispersion, so it binds large fragments too weakly, to the slab and to each other. A star marks what is adsorbed. Energies are electronic, with no zero-point energy unless they say so. PET-MAD ran with D3 dispersion. The slab is Ir96, with its lowest 64 atoms held, in a cell of 1.03 nm² by 27.5 Å, with a dipole correction. Its k-mesh is 2×2 shifted for structures and 3×3 shifted for energies, which are extrapolated from a Gaussian smearing of 0.2 eV. Each energy had a search for lower electronic states. rev-vdW-DF2's also tested for a magnet, and the other methods have spin only where it found one. In a bond or a structure the slab's atoms are marked (s) and the layer's (l), and z is from the slab's highest atom under the layer alone. Atoms count as bonded within 1.22 times the sum of their covalent radii plus 0.1 Å, and hollows of different stacking aren't told apart. Wavenumbers are with the slab held still, so by the reduced mass the stretch of a bond to one of its atoms is too low, by up to about half where that atom is much the lighter. The layer is held still too, so the stretch of a heavy atom's bond to one of its light atoms can be several times too low. The layer's copies are spectators, and whatever the equation names is added to them. Every structure has that same count, which stay whole on the slab but are arranged anew, and its energy is taken against the layer alone, as its own search arranged it, which needn't be the lowest way. What is added can squeeze the spectators into the rest of a small cell, which can cost more than on a wide face at this coverage. Only a metal atom that is added, bare or in a complex, may bond to spectators, and not if one of its ligands is their like. Any other bond to one counts as another species, and so as another step. Whether such a layer would form, or last at a process's temperature, isn't tested here.", "the_layer_alone_in_rev-vdW-DF2": {"copies_by_their_bonds": {"O to 3 Ir": 4}}, "known_errors": ["Against 9 binding energies of H, O and small molecules on Ru, Rh and Ir, derived from measurements, the mean absolute error was 0.33 eV (29% of the mean size) in rev-vdW-DF2, 0.49 (43%) in r²SCAN+rVV10, 0.33 (29%) in optB88-vdW and 0.29 (25%) in RPBE. In rev-vdW-DF2, all of them were too strong. RPBE's error is mostly that of NH₃ and two alkanes, which it binds too weakly or not at all. In rev-vdW-DF2, 7 differences between them of over 0.2 eV (0.61 on average) were 25% off, and 100% had the right sign. So rev-vdW-DF2 missed our pass mark (0.2 eV and 25%, with differences under 50% off and 85% right in sign). Trends between faces are barely tested. No measured case had a halogen, a precursor or a large ligand, or was on Mo or a compound.", "That check is of clean faces. Among spectators only two values were checked, water's binding among O on Ru and CO's barrier to burning among O on Rh (with 0.44 of a layer, against the measured 0.5), and the mean absolute error was 0.18 eV (20% of the mean size) in rev-vdW-DF2, 0.33 (37%) in r²SCAN+rVV10, 0.18 (21%) in optB88-vdW and 0.27 (30%) in RPBE. These are too few for a pass.", "A lower arrangement may exist. A fragment that is no step's reactant has seldom had such a start.", "Of 161 random states and tops on covered faces, a search twice as long from another seed found one lower by over 0.1 eV for 29 (18%), by 1.12 eV at most, and only a higher one for 25. It found one for 1 of the 2 that had none.", "In 14 random cases with no spin in the narrower cells, VASP's r²SCAN+rVV10 gave the saddles' heights over their two ends within 0.008 eV of this program's on average (1.0% of their mean size), and 0.04 eV at worst."], "search": "The learned potential PET-MAD relaxed 72 starts, and then 32 changes to the lowest. Some were set aside, as it bonded to a spectator (5 starts); it broke up (2 starts); a spectator rose out of contact with the slab (2 starts). Another learned potential relaxed the lowest again. DFT relaxed 4 of the proposed structures.", "reaction": "3 CH4(g) → CHCHC* + 5 H2(g)", "its_energy_eV": {"covered": {"rev-vdW-DF2": 3.38, "r²SCAN+rVV10": 3.53, "optB88-vdW": 3.5, "RPBE": 4.53, "range": "1.15 eV, 31% of their mean size (0.15 eV without RPBE)", "signs": "agree"}, "clean": {"rev-vdW-DF2": 2.91, "r²SCAN+rVV10": 3.1, "optB88-vdW": 3.06, "RPBE": 4.02}}, "rise_from_the_clean_face_eV": {"rev-vdW-DF2": 0.46, "r²SCAN+rVV10": 0.43, "optB88-vdW": 0.44, "RPBE": 0.51, "range": "0.08 eV, 17% of their mean size (0.03 eV without RPBE)", "signs": "agree"}, "in_rev-vdW-DF2": {"bonded": "C to 3 Ir; C to 1 Ir; C to 2 Ir", "bonded_on_the_clean_face": "C to 3 Ir; C to 1 Ir; C to 2 Ir", "bonds_to_the_slab_Å": {"C1–Ir(s)": [1.98, 2.01, 2.16], "C2–Ir(s)": [2.22], "C4–Ir(s)": [2.03, 2.3]}, "own_bonds_Å": {"C1–C2": 1.43, "C2–H3": 1.09, "C2–C4": 1.44, "C4–H5": 1.1}, "bader_charge_e": -0.47, "bader_charges_e": {"C1": -0.39, "C2": -0.04, "H3": 0.09, "C4": -0.21, "H5": 0.09}, "work_function_eV": {"the_layer_alone": 6.01, "with_it": 5.45}, "wavenumbers_cm-1": "234 270 370 438 501 542 679 809 896 1053 1148 1193 1307 3003 3050", "to_the_nearest_spectators_Å": ["H5–O(l) 2.54", "C1–O(l) 4.64", "C2–O(l) 4.79"], "structure_Å": "C1 0.00 0.00 1.26; C2 -0.77 0.85 2.11; H3 -1.33 0.46 2.97; C4 -0.89 2.23 1.72; H5 -1.53 2.85 2.36; Ir(s) 1.29 0.73 -0.05; Ir(s) -0.10 -1.62 0.07; Ir(s) -1.59 0.81 0.05; Ir(s) -0.08 3.10 0.07; O(l) -2.87 4.73 1.30; O(l) 3.94 2.44 1.30; O(l) -4.16 -2.44 1.30"}, "run_times": ["a search for a fragment's layers with the learned potential PET-MAD (114 atoms): 1,346 s on 16 vCPUs (AMD EPYC).", "anneals by molecular dynamics, and relaxations with a learned potential, and not DFT (100 atoms): 142 s on one shared H100.", "relaxations with a learned potential, and not DFT, 2 runs (100 to 105 atoms): 1 s each on one shared H100.", "rev-vdW-DF2 relaxation of a slab in our DFT code, 9 runs (100 to 105 atoms): 65 to 253 s each on 16 vCPUs (AMD EPYC, Intel Xeon).", "rev-vdW-DF2 single point on a slab in our DFT code, with a search for lower electronic states, 3 runs (100 to 105 atoms): 51 to 971 s each on 16 vCPUs (AMD EPYC, Intel Xeon).", "a search for a fragment's poses with the learned potential PET-MAD (101 atoms): 145 s on 16 vCPUs (AMD EPYC).", "a search for a fragment's poses among spectators with the learned potential PET-MAD (105 atoms): 174 s on 16 vCPUs (AMD EPYC).", "r²SCAN+rVV10 single point on a slab in our DFT code, with a search for lower electronic states, 2 runs (100 to 105 atoms): 220 to 447 s each on 16 vCPUs (AMD EPYC, Intel Xeon).", "optB88-vdW single point on a slab in our DFT code, with a search for lower electronic states, 2 runs (100 to 105 atoms): 72 to 93 s each on 16 vCPUs (AMD EPYC).", "RPBE single point on a slab in our DFT code, with a search for lower electronic states, 2 runs (100 to 105 atoms): 43 to 70 s each on 16 vCPUs (AMD EPYC).", "rev-vdW-DF2 force constants of an adsorbate by finite differences in our DFT code (105 atoms): 1,496 s on 16 vCPUs (Intel Xeon)."]}